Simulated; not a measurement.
{"formula": "NiCuBi2", "space_group": "P-3m1", "property": "Bader charges", "method": {"name": "r²SCAN, with Bader's analysis of the density", "program": "our DFT code", "known_error": "In our tests on over 100 crystals, our DFT code's and VASP's mean charges of an element differed by 0.01 e in the median, and by about 0.3 e at most, in perchlorates, where our DFT code's match a calculation with all the electrons."}, "notes": ["A Bader charge is not an oxidation state: in a salt it's usually smaller, and in an alloy it also counts how the atoms share the space.", "Our own script averages the atoms' charges, and gives any maximum of the density on a bond between two like atoms of a non-metal or metalloid to those atoms.", "Electrons between the atoms, as in an electride, count as an atom's unless the density has a maximum there.", "The values leave out spin–orbit coupling."], "structure": {"cell": {"a": 4.241, "c": 5.211}, "sites": [["Ni", "1a", 0, 0, 0], ["Cu", "1b", 0, 0, 0.5], ["Bi", "2d", "1/3", "2/3", 0.23]], "relaxed_in": "r²SCAN", "starting_structure": "a calculated one from the Alexandria database"}, "values": {"mean_charges_e": {"Ni": -0.23, "Cu": -0.04, "Bi": 0.13}, "mean_basin_volumes_Å3": {"Ni": 14.1, "Cu": 14.7, "Bi": 26.2}}, "ground_state": {"method": "r²SCAN", "program": "our DFT code", "energy_above_hull_meV_per_atom": 59, "magnetic_order": "none"}, "run_times": {"this_property": ["Our DFT code, r²SCAN single point with Bader charges (4 atoms, 3,159 k-points): 44 s on 4 vCPUs (Intel Xeon)."]}}